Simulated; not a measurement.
{"formula": "InAl2N3", "space_group": "Cmc2_1", "property": "Seebeck coefficient against doping and temperature", "of": {"carriers": "holes"}, "method": {"name": "Boltzmann equation at a constant relaxation time, on HSE06's bands with spin–orbit coupling, as our own script fitted them to its levels and r²SCAN's", "program": "The DFT code and BoltzTraP2 26.3.1"}, "notes": ["BoltzTraP2 interpolated the bands from 349 k-points that symmetry leaves distinct, and misses further points near the edges by about 2 meV.", "Each mass is that of one parabolic band with as many holes and the same conductivity or Seebeck coefficient.", "The values without an axis are for grains of all orientations side by side.", "While one sign of carrier conducts, the coefficient depends on how the relaxation time changes with energy, and not on its length. The second set of values has scattering in proportion to the density of states, which in doped crystals missed measurements by more, nearly always falling short, and sometimes had the wrong sign.", "Doping only moves the Fermi level in the static crystal's bands, which is crude at 10²¹ per cm³. Phonon drag and polarons are left out, and whether the crystal can be so doped or so heated isn't calculated.", "The remaining notes are on the crystal's structure and ground state.", "The gap in r²SCAN is typically 20 to 30% too narrow, by our tests."], "caution": "Some of these results are doubtful; see the notes after them.", "structure": {"cell": {"a": 9.76, "b": 5.612, "c": 5.199}, "sites": [["In", "4a", 0, 0.178, 0], ["Al", "8b", 0.1717, 0.3368, 0.4945], ["N", "4a", 0, 0.2014, 0.5799], ["N", "8b", 0.185, 0.3514, 0.13]], "relaxed_in": "r²SCAN", "starting_structure": "a calculated one from the Materials Project"}, "values": {"net_doping_per_cm3": [1e+18, 1e+19, 1e+20, 1e+21], "seebeck_coefficient_microvolt_per_K": {"300 K": [638, 444, 274, 150], "600 K": [797, 599, 404, 220], "900 K": [848, 649, 452, 257]}, "seebeck_coefficient_with_scattering_by_density_of_states_microvolt_per_K": {"300 K": [491, 295, 120, 57], "600 K": [653, 455, 264, 118], "900 K": [746, 548, 353, 179]}, "seebeck_coefficient_by_axis_microvolt_per_K": {"a": {"300 K": [673, 477, 296, 152], "600 K": [806, 608, 412, 224], "900 K": [854, 656, 458, 263]}, "b": {"300 K": [668, 472, 292, 151], "600 K": [806, 608, 412, 225], "900 K": [855, 657, 459, 264]}, "c": {"300 K": [621, 426, 262, 150], "600 K": [791, 593, 398, 216], "900 K": [842, 644, 446, 252]}}, "conductivity_over_relaxation_time_1e18_per_ohm_m_s": {"300 K": [0.019, 0.19, 1.8, 16], "600 K": [0.015, 0.15, 1.5, 14], "900 K": [0.013, 0.13, 1.3, 12]}, "conductivity_over_relaxation_time_by_axis_1e18_per_ohm_m_s": {"a": {"300 K": [0.0098, 0.098, 0.99, 10], "600 K": [0.0092, 0.092, 0.92, 8.9], "900 K": [0.008, 0.08, 0.8, 7.8]}, "b": {"300 K": [0.011, 0.11, 1.1, 10], "600 K": [0.0098, 0.098, 0.97, 9.5], "900 K": [0.0085, 0.085, 0.85, 8.3]}, "c": {"300 K": [0.037, 0.36, 3.3, 28], "600 K": [0.027, 0.27, 2.7, 25], "900 K": [0.022, 0.22, 2.2, 21]}}, "fermi_level_below_the_valence_band_top_eV": {"300 K": [-0.11, -0.05, 0.01, 0.1], "600 K": [-0.31, -0.2, -0.07, 0.06], "900 K": [-0.55, -0.37, -0.19, 0.0]}, "conductivity_mass_in_electron_masses": {"300 K": [1.5, 1.5, 1.6, 1.7], "600 K": [1.8, 1.8, 1.9, 2.0], "900 K": [2.2, 2.2, 2.2, 2.3]}, "seebeck_mass_in_electron_masses": {"300 K": [3.1, 3.2, 3.8, 6.1], "600 K": [5.3, 5.3, 5.4, 5.7], "900 K": [5.2, 5.2, 5.2, 5.2]}, "highest_power_factor_over_relaxation_time_1e10_W_per_m_K2_s": {"300 K": 37, "600 K": 70, "900 K": 81}, "doping_at_that_power_factor_per_cm3": {"300 K": 1e+21, "600 K": 1e+21, "900 K": 1e+21}, "seebeck_coefficient_at_that_power_factor_microvolt_per_K": {"300 K": 150, "600 K": 220, "900 K": 257}, "gap_of_these_bands_eV": 3.51}, "ground_state": {"method": "r²SCAN", "program": "dft", "energy_above_hull_meV_per_atom": 8, "magnetic_order": "none"}, "notes_on_the_results": {"notes": ["The bands are r²SCAN's, corrected by a fit to HSE06's own levels at 60 k-points. Near the edges the fit misses a point that is left out of it by about 2 meV, on average.", "The bands have a gap of 3.51 eV, against a gap of 2.75 eV in r²SCAN with spin–orbit coupling.", "Within 0.3 eV of their top, the valence bands have maxima at Γ (one valley), at Γ (one valley, 0.06 eV lower), at a point near k = (0.25, 0, 0.46) (2 valleys, 0.07 eV lower), at Γ (one valley, 0.09 eV lower) and further off at other points. Here k is in the reciprocal axes of the conventional cell. Valleys with a barrier of under 15 meV between them count as one.", "The highest power factor is sought among the dopings of 10¹⁷ to 10²¹ per cm³ that give the coefficient the carriers' own sign, and leave the Fermi level within 0.5 eV of the gap. At 300, 600 and 900 K it is still rising at one of those limits."], "on_the_method": {"known_error": "In our only tests with gaps over 1 eV in r²SCAN, on three oxides and TiCoSb, whose gaps reach 2.2 eV, it fell short of all 14 measured coefficients, typically by a third."}}, "run_times": {"this_property": ["r²SCAN+SOC single point with band energies, 6 runs (12 atoms, 72 k-points): from 10 s (bands at 12 k-points) to 32 s (bands at 154 k-points) on 16 vCPUs (AMD EPYC), summing to 97 s.", "Gaussian-process model of a hybrid's correction to the bands, 3 runs: 2 to 3 s each on 4 vCPUs (AMD EPYC), summing to 8 s.", "HSE06+SOC single point with band energies, 2 runs (12 atoms, 36 k-points, light settings): 97 s (bands at 20 k-points) and 2.4 min (bands at 28 k-points) on 16 vCPUs (AMD EPYC).", "BoltzTraP2, band interpolation and Boltzmann transport (12 atoms, 14 bands, 349 irreducible k-points): 8 s on 4 vCPUs (AMD EPYC).", "BoltzTraP2, band interpolation and search for valleys (12 atoms, 14 bands, 349 irreducible k-points): 4 s on 4 vCPUs (AMD EPYC).", "Together these used 92 vCPU-minutes."]}}